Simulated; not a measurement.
{"formula": "CsBi2", "space_group": "Fd-3m", "property": "relaxed structure and ground state", "method": {"name": "AM05", "program": "VASP 6.6.1", "in_general": "The crystal is relaxed with density functional theory in VASP, a plane-wave PAW code, using AM05, a GGA functional, with spin. DFT starts from a learned potential's guess (PET-MAD or PET-OMat) where that lies near the starting structure, and from the starting structure too where the guess goes far. A few collinear magnetic orders are tried wherever a moment survives, and the relaxation keeps the starting symmetry unless such an order lowers it. All this is at 0 K, for perfectly ordered crystals, without zero-point energy, spin–orbit coupling, a Hubbard U or long-range dispersion forces. VASP gives the energies, forces and stresses, and our own optimiser moves the atoms and the cell, with the stress corrected for the finite cutoff."}, "structure": {"origin_choice": 2, "cell": {"a": 9.667}, "sites": [["Cs", "8a", 0.125, 0.125, 0.125], ["Bi", "16d", 0.5, 0.5, 0.5]], "relaxed_in": "AM05", "starting_structure": "a calculated one from the Materials Project", "before_relaxation": {"space_group": "Fd-3m", "origin_choice": 2, "cell": {"a": 9.759}, "sites": [["Cs", "8a", 0.125, 0.125, 0.125], ["Bi", "16d", 0.5, 0.5, 0.5]]}}, "values": {"volume_Å3_per_atom": 37.64, "density_g_per_cm3": 8.1, "formation_energy_eV_per_atom": -0.318, "band_gap_eV": 0.0, "magnetic_order": "none"}, "notes_on_the_results": {"notes": ["Relaxed CsBi₂: space group Fd-3m, 6 atoms in the primitive cell, 37.64 Å³ per atom, 8.10 g/cm³", "Neighbours: Cs has 12 Bi at 4.01 Å and 4 Cs at 4.19 Å. Bi has 6 Bi at 3.42 Å and 6 Cs at 4.01 Å.", "Formation energy: −0.318 eV per atom, from bcc Cs (space group Im-3m) and rhombohedral Bi (space group R-3m).", "The final k-mesh (8×8×8) was chosen by PBEsol single points in another DFT code, our DFT code, as the coarsest of those tried that came within 3 meV per atom and 0.03 GPa of a run with 27,000 points. A metal's energy can swing from one mesh to the next, so the next finer ones needn't come as near.", "Magnetism: no moments survive from a start with parallel spins.", "Band gap (AM05): none, so it is a metal. The density of states at the Fermi level, averaged over about 0.1 eV, is 0.46 per eV per atom. It comes from the bands on a denser k-mesh, of about 3,000 points, which leaves it uncertain by about 5%."]}, "run_times": {"this_calculation": ["The learned potential PET-OMat, finite-difference Hessian to precondition DFT's relaxation, 2 runs (6 atoms): 8 to 10 s each on 4 vCPUs.", "Our DFT code, PBEsol single point, 5 runs (6 atoms): from 4 s (6×6×6 k-mesh) to 2.9 min (30×30×30 k-mesh) on 4 vCPUs (Intel Xeon), summing to 3.6 min."]}}